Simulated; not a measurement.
{"formula": "Nd2Co(SO4)2(TeO3)2", "space_group": "P-1", "property": "dielectric response", "method": {"name": "r²SCAN+U (U = 2.3 eV on Co) finite displacements for the vibrations and the Born charges, by forces and Berry phases, and HSE06 perturbation theory for the electronic permittivity, at 0 K, in its magnetic order", "program": "our DFT code", "known_error": "In our tests of this method on magnetic insulators in which HSE06 gave a value, most of them with a U, the electronic permittivity was typically 5% from the measured one (12 crystals, whose mean errors reached 10%), and the static one typically 7% (15, many measured at room temperature, whose mean errors reached 21%), but no tested crystal had 4f in the core."}, "notes": ["The indices and the reflectance, at normal incidence, hold well below the gap and above the vibrations, and the polarisability is by Clausius and Mossotti's relation. A single permittivity is a mean over directions, and the single index and the reflectance follow from the mean electronic permittivity. The principal indices are listed lowest first, and the birefringence is their spread.", "Tensors have x along a and y in the plane of a and b, and a Born tensor is that of the atom at its site's listed position, with a row for each direction of the field. An element's sites are numbered in the structure's order.", "The listed frequencies are harmonic, at Γ and transverse, with each degenerate set given once. Stability away from Γ wasn't calculated.", "The values leave out spin–orbit coupling.", "The remaining notes are on the crystal's structure and ground state.", "Nd is calculated as trivalent, with its 4f electrons held in the core, so their moment and levels are left out. Its PAW file is pslibrary's, regenerated with an added f projector that was set by agreement with VASP.", "VASP's runs for spin–orbit coupling didn't start from the ground state's filling of the orbitals, and with a U they may have ended in others.", "In our tests on oxides, the gap in r²SCAN with a U missed measured ones by 0.5 eV on average, and was about as often too wide as too narrow.", "The ground state's values with spin–orbit coupling are our DFT code's without it, plus the changes that VASP finds in r²SCAN+U, since our DFT code can't add it with our PAW files that hold 4f electrons in the core.", "r²SCAN+U can choose the wrong magnetic order, or give one to a crystal that really has none."], "caution": "Some of these results are doubtful; see the notes after them.", "structure": {"cell": {"a": 5.381, "b": 7.978, "c": 8.253, "alpha": 64.88, "beta": 72.52, "gamma": 86.88}, "sites": [["Nd", "2i", 0.092, 0.2499, 0.518], ["Co", "1a", 0, 0, 0], ["Te", "2i", 0.4777, 0.7347, 0.1542], ["S", "2i", 0.2162, 0.7519, 0.7537], ["O", "2i", 0.0662, 0.5959, 0.7656], ["O", "2i", 0.1183, 0.7806, 0.9257], ["O", "2i", 0.179, 0.919, 0.5883], ["O", "2i", 0.2519, 0.9241, 0.1616], ["O", "2i", 0.2554, 0.5694, 0.3897], ["O", "2i", 0.2824, 0.1891, 0.7606], ["O", "2i", 0.4958, 0.7206, 0.7201]], "relaxed_in": "r²SCAN+U (U = 2.3 eV on Co)", "starting_structure": "a calculated one from the Materials Project"}, "values": {"static_permittivity": 8.08, "electronic_permittivity": 3.14, "ionic_permittivity": 4.94, "refractive_index": 1.77, "principal_refractive_indices": [1.712, 1.785, 1.818], "birefringence": 0.106, "reflectance_below_the_gap": 0.078, "electronic_polarisability_Å3_per_formula_unit": 30.3, "static_permittivity_tensor": [[9.04, 0.51, -0.48], [0.51, 7.33, -0.45], [-0.48, -0.45, 7.88]], "electronic_permittivity_tensor": [[3.3, 0.03, -0.01], [0.03, 3.02, -0.12], [-0.01, -0.12, 3.1]], "born_charges_e": [{"site": "Nd", "mean": 4.18, "tensor": [[4.38, -0.08, 0.09], [0.15, 3.98, 0.25], [-0.05, -0.13, 4.18]]}, {"site": "Co", "mean": 2.27, "tensor": [[2.57, 0, -0.27], [-0.26, 2.12, -0.3], [-0.12, 0.19, 2.12]]}, {"site": "Te", "mean": 3.32, "tensor": [[3.91, 0.2, -0.17], [0.27, 2.87, -0.8], [0, -0.78, 3.19]]}, {"site": "S", "mean": 3.86, "tensor": [[3.91, 0.01, 0.34], [-0.37, 3.8, 0.51], [0.03, 0.69, 3.87]]}, {"site": "O1", "mean": -1.56, "tensor": [[-1.66, -0.5, -0.37], [-0.54, -1.77, -0.09], [-0.33, -0.14, -1.26]]}, {"site": "O2", "mean": -1.71, "tensor": [[-1.23, 0.03, -0.12], [0.11, -1.79, -0.99], [-0.03, -1.04, -2.09]]}, {"site": "O3", "mean": -1.74, "tensor": [[-1.41, 0.13, -0.64], [0.2, -2.03, 0.42], [-0.58, 0.4, -1.77]]}, {"site": "O4", "mean": -1.82, "tensor": [[-2.08, 0.64, 0.34], [0.44, -1.6, 0.23], [-0.07, 0.65, -1.78]]}, {"site": "O5", "mean": -1.97, "tensor": [[-1.58, 0.1, 0.89], [-0.33, -2.04, 0.99], [0.85, 0.53, -2.3]]}, {"site": "O6", "mean": -1.95, "tensor": [[-2.89, -1.06, -0.82], [-0.48, -1.18, -0.05], [-0.35, -0.02, -1.77]]}, {"site": "O7", "mean": -1.74, "tensor": [[-2.62, 0.53, 0.61], [0.68, -1.29, -0.32], [0.57, -0.26, -1.33]]}], "infrared_active_frequencies_cm-1": [81, 98, 121, 129, 151, 158, 167, 181, 193, 203, 224, 242, 246, 263, 283, 389, 401, 424, 464, 480, 587, 597, 632, 653, 690, 759, 981, 1054, 1129, 1167], "permittivity_that_each_adds": [0.04, 0.12, 0.17, 0.25, 0.16, 0.14, 0.75, 0.31, 0.31, 0.15, 0.33, 0.06, 0.49, 0.12, 0.34, 0.06, 0.1, 0.03, 0.17, 0.02, 0.04, 0.04, 0.21, 0.06, 0.15, 0.05, 0.04, 0.05, 0.1, 0.09], "other_optical_frequencies_cm-1": [53, 81, 94, 108, 131, 145, 146, 161, 173, 182, 190, 221, 226, 261, 306, 364, 407, 430, 452, 478, 594, 598, 642, 655, 700, 768, 997, 1077, 1137, 1156], "highest_polar_longitudinal_frequency_cm-1": 1228}, "ground_state": {"method": "r²SCAN+U", "program": "our DFT code", "energy_above_hull_meV_per_atom": 0, "magnetic_order_without_4f_moments": "ferromagnetic", "kind_of_order_is_decided_in_this_method": false}, "notes_on_the_results": {"notes": ["Perturbation theory here doesn't take r²SCAN with spin, so the electronic permittivity is HSE06's, on the same structure. The field's k-mesh was a little too coarse. So HSE06's response is corrected by half of the change that PBEsol+U shows from that mesh to a converged one, since HSE06's electronic permittivity changed by about that share in our tests. Uncorrected, the mean electronic permittivity is 3.13.", "Of the 4.94 that the ions add to the mean permittivity, 0.75 comes from the vibration at 167 cm⁻¹ (kinetic energy 57% O and 20% Nd) and 0.49 from that at 246 cm⁻¹ (50% O and 41% Co). The lowest vibration that adds 0.1 or more is at 98 cm⁻¹ (42% Te, 30% Nd and 20% O), and adds 0.12. The polar vibrations' mean frequency, weighted by what each adds and taken over inverse squares, is 198 cm⁻¹. That leaves out those under 98 cm⁻¹, which together add only 0.04.", "The lowest optical vibration's kinetic energy is 57% O and 26% Nd, and the highest one's 55% O and 45% S.", "The structure's symmetry forbids piezoelectricity.", "For comparison, the crystal was relaxed again and calculated wholly in PBEsol, with a U of 3.32 eV on Co. Its volume there is 3.1% smaller. Its gap on the k-mesh is then 2.77 eV. That gives a mean electronic permittivity of 3.66 and a static one of 9.76, with the lowest vibration at 62 cm⁻¹. That relaxation, and any run in PBEsol with phonons or Berry phases, count in this record's times, but not in its values.", "The remaining notes are on the crystal's structure and ground state.", "The magnetic order is undecided, since the lowest states are too close to rank with confidence.", "The gap depends on the order: in r²SCAN+U and on the same k-points, another state, with opposed spins and no net moment, has a gap that is 0.10 eV wider."]}, "run_times": {"this_property": ["Our DFT code, r²SCAN+U finite-difference Γ-point phonons with their ground state (21 atoms, 36 k-points, spin-polarised): 34 min on 16 vCPUs (AMD EPYC).", "Our DFT code, r²SCAN+U single point with Berry-phase polarisation, 64 runs (21 atoms, 45 k-points, spin-polarised): 11 to 62 s each on 16 vCPUs, summing to 25 min.", "Our DFT code, HSE06 single point (21 atoms, 12 k-points, spin-polarised): 8.0 min on 16 vCPUs (Intel Xeon).", "Our DFT code, HSE06 DFPT permittivity and Born charges with their ground state (21 atoms, 12 k-points, spin-polarised): 25 min on 32 vCPUs (Intel Xeon).", "Our DFT code, PBEsol+U single point, 6 runs (21 atoms, spin-polarised): from 18 s (24 k-points, light settings) to 4.4 min (36 k-points) on 4 vCPUs, summing to 7.0 min.", "Our DFT code, PBEsol+U single point, 2 runs (21 atoms, spin-polarised): 41 s (140 k-points) and 91 s (160 k-points) on 16 vCPUs (AMD EPYC).", "Our DFT code, PBEsol+U search for the lowest filling of the orbitals, 3 runs (21 atoms, 12 k-points, spin-polarised, light settings): 21 s to 2.5 min each on 4 vCPUs, summing to 3.2 min.", "Our DFT code, PBEsol+U single point with band energies, 5 runs (21 atoms, spin-polarised): from 35 s (140 k-points, bands at 52 k-points) to 69 s (160 k-points, bands at 151 k-points) on 16 vCPUs (AMD EPYC), summing to 4.6 min.", "Our DFT code, PBEsol+U DFPT permittivity and Born charges with their ground state, 2 runs (21 atoms, spin-polarised): 63 s (12 k-points) and 4.5 min (36 k-points, 96-point k-mesh for the field's response in a reduced basis) on 16 vCPUs (AMD EPYC).", "Our DFT code, PBEsol+U relaxation (21 atoms, 36 k-points, spin-polarised, 20 steps): 4.5 min on 16 vCPUs (AMD EPYC).", "Our DFT code, PBEsol+U DFPT Γ-point phonons, permittivity and Born charges with their ground state (21 atoms, 45 k-points, spin-polarised): 28 min on 16 vCPUs (AMD EPYC).", "Together these used 44 vCPU-hours."]}}